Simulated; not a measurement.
{"formula": "Ba3(PO4)2", "space_group": "P2_1/c", "property": "effective masses", "method": {"name": "r²SCAN without spin–orbit coupling or phonons, as the bare bands' conductivity masses, averaged over each edge's carriers at 300 K", "program": "The DFT code and BoltzTraP2 26.3.1", "known_error": "We have no test on bands as narrow as its holes', whose masses depend strongly on the functional, and whose real carriers often hop as small polarons, while in our tests the electrons' masses of 12 semiconductors were 8% off HSE06's."}, "notes": ["A carrier's mass is the harmonic mean over directions.", "The distance to the next band is the least at one k-point, among the states within 0.1 eV of the edge.", "A density-of-states mass gives the effective density of states at 300 K, and can lie under the conductivity mass where a band isn't parabolic.", "Coordinates of k are in the reciprocal axes of the conventional cell.", "The remaining notes are on the crystal's structure and ground state.", "The gap in r²SCAN is typically 20 to 30% too narrow, by our tests."], "values": {"electron_mass_mₑ": 0.59, "electron_masses_by_direction_mₑ": {"at 26° from the normal to the bc plane": 0.53, "at 6° from [10−1]": 0.58, "along b": 0.68}, "electron_density_of_states_mass_mₑ": 0.59, "effective_density_of_conduction_states_at_300_K_per_cm3": 1.1e+19, "conduction_bottom_at": "Γ", "distance_to_the_next_conduction_band_eV": 0.73, "hole_mass_mₑ": 8.2, "hole_masses_by_direction_mₑ": {"at 24° from [101]": 6.1, "along b": 7.4, "at 13° from [10−1]": 16}, "hole_density_of_states_mass_mₑ": 7.4, "effective_density_of_valence_states_at_300_K_per_cm3": 5.1e+20, "valence_top_at": "zone-boundary point k = (0.5, 0, 0)", "distance_to_the_next_valence_band_eV": 0.0}, "structure": {"cell": {"a": 5.75, "b": 10.293, "c": 10.389, "beta": 121.67}, "sites": [["Ba", "2a", 0, 0, 0], ["Ba", "4e", 0.1153, 0.1367, 0.6718], ["P", "4e", 0.3041, 0.6819, 0.2594], ["O", "4e", 0.1597, 0.6213, 0.3358], ["O", "4e", 0.217, 0.6038, 0.1137], ["O", "4e", 0.2198, 0.6739, 0.7214], ["O", "4e", 0.3837, 0.1751, 0.1332]], "relaxed_in": "r²SCAN", "starting_structure": "a guess, made by putting other elements into another crystal's structure, and relaxing or resizing it with learned potentials"}, "ground_state": {"method": "r²SCAN", "program": "dft", "energy_above_hull_meV_per_atom": 120, "magnetic_order": "none"}, "notes_on_the_results": {"notes": ["The remaining notes are on the crystal's structure and ground state.", "The crystal lies 120 meV per atom above another structure of this formula, a measured one (COD 1544726) in space group R-3m."]}, "run_times": {"this_property": ["r²SCAN single point with band energies, 5 runs (26 atoms, 24 k-points): from 14 s (bands at 38 k-points) to 46 s (bands at 320 k-points) on 16 vCPUs (AMD EPYC), summing to 2.5 min.", "BoltzTraP2, band interpolation and Boltzmann transport (26 atoms, 12 bands, 460 irreducible k-points): 4 s on 4 vCPUs (AMD EPYC).", "Together these used 40 vCPU-minutes."]}}